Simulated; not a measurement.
{"formula": "Ca2HfO4", "space_group": "Pbam", "property": "point defect", "of": {"defect": "Hf on Ca's site"}, "method": {"name": "DD-RSH-CAM supercell at one k-point, with the atoms held where r²SCAN left them after a search in PBEsol, and corrected for its size", "program": "VASP 6.6.1, with our DFT code for the band gap and the permittivities, and pydefect 0.10.1 for the correction", "known_error": "This sort of defect wasn't checked systematically, but donors' levels deeper than 0.1 eV were 0.4 eV from measured ones on average, and anion vacancies' 0.2 eV."}, "notes": ["Charges from +2 to 0 were calculated, in a supercell of 84 atoms whose images lie 11.3 Å apart. There, at one mean-value k-point, away from Γ, VASP relaxed ten defect structures with PBEsol, and then, with r²SCAN, the best at each charge that the defect held. A relaxation stops, often at its first step in the second functional, once it is predicted to gain under 4 meV more in the first or 8 meV in the second, and that gain is counted. One that runs out of steps may have up to 50 meV left. The size correction (after Kumagai and Oba) uses a static permittivity of 12 to 23 by axis.", "Where Hf has a partly filled d or f shell, its levels are less sure, since its structures and spins come from semilocal functionals, and a hybrid too can misplace such a shell.", "Only the nearest neighbours are listed, so longer bonds may be left out.", "The remaining notes are on the crystal's structure and ground state.", "The gap in r²SCAN is typically 20 to 30% too narrow, by our tests."], "caution": "Some of these results are doubtful; see the notes after them.", "values": {"host_band_gap_eV": 6.99, "stable_charges": [2, 1, 0], "further_charges_may_be_stable": true, "transition_levels": [{"charges": "+2/+1", "above_valence_band_eV": 6.03, "below_conduction_band_eV": 0.96}, {"charges": "+1/0", "above_valence_band_eV": null, "below_conduction_band_eV": null}]}, "structure": {"cell": {"a": 5.709, "b": 9.847, "c": 3.263}, "sites": [["Ca", "4g", 0.0668, 0.3195, 0], ["Hf", "2b", 0, 0, 0.5], ["O", "4g", 0.2278, 0.0444, 0], ["O", "4h", 0.1378, 0.8065, 0.5]], "relaxed_in": "r²SCAN", "starting_structure": "a calculated one from the Materials Project"}, "ground_state": {"method": "r²SCAN", "program": "our DFT code", "energy_above_hull_meV_per_atom": 3, "magnetic_order": "none"}, "notes_on_the_results": {"notes": ["VASP then ran DD-RSH-CAM on three of the defect's structures and on the perfect cell, with the atoms held. Those are the states that were stable in r²SCAN or might become so, with any other spin that lay lowest in PBEsol but that neither of the two could hold, and the hybrid hasn't tested any other charge. The valence-band top is the perfect cell's highest level, moved by r²SCAN's step from its k-point to the true top, and the gap of 7.0 eV is DD-RSH-CAM's by our DFT code. These values leave out spin–orbit coupling, which hardly changes the ground state's gap. DD-RSH-CAM's share of exact exchange falls from 100% at short range to 27% at long range, which is the inverse of the crystal's electronic permittivity, and is half way between at 0.3 Å. Where a band edge is made of d levels whose shell isn't full, DD-RSH-CAM's gap can be far too wide: by 1 to 3 eV in the monoxides from MnO to NiO (Liu et al., 2020, J. Phys.: Condens. Matter 32, 015502). In our tests it is 0.7 eV too wide in TiO₂, whose shell is empty, and in LiCoO₂, whose cobalt has no moment, it is 6.5 eV where HSE06 gives 4.2.", "As the Fermi level rises through the gap, the defect's charge goes from +2 to +1, then 0. (+2/+1) lies 6.03 eV above the valence-band top and 0.96 eV below the conduction-band bottom. (+1/0) isn't settled: at a charge of 0, a further electron may well be held like the one before it, but this method can't show by how much. It isn't known whether the defect can turn negative.", "Counting from the valence-band top, the study from r²SCAN's energies, in HSE06's gap of 5.5 eV, has (+2/+1) at 4.69 eV; (+1/0) not settled. That puts (+2/+1) 0.78 eV below HSE06's conduction-band bottom. That study's energy at a charge of +1 isn't plain r²SCAN's, whose self-interaction tends to spread a carrier. The trapped electron's energy is taken from its orbital, as calculated in the same structure without that carrier. Not all of that study's levels are settled.", "At a charge of +2, it has 7 O at 2.12 to 2.87 Å, where Ca had 7 O at 2.35 to 2.86 Å. At a charge of +1, with one unpaired electron and 62% of the atoms' spin on one Hf, it has 7 O at 2.14 to 3.04 Å, where Ca had 7 O at 2.35 to 2.86 Å.", "With self-interaction taken out, the study in r²SCAN traps an electron 0.78 eV from the conduction-band bottom, at a charge of +1. Methods can differ by half an eV or more on such a carrier, even on one structure.", "The remaining notes are on the crystal's structure and ground state.", "Learned potentials relaxed some other structures of this formula and put them higher, and DFT didn't calculate them, so one may still be lower."]}, "run_times": {"this_property": ["Our DFT code, r²SCAN DFPT permittivity and Born charges with their ground state (14 atoms, 60 k-points, further k-points of its own for the field's response): 16 s on 16 vCPUs (AMD EPYC).", "Our DFT code, RPA@r²SCAN dielectric matrix at one q-point with its ground state (14 atoms, 4 k-points, 765 empty bands, 150 eV screening cutoff): 14 s on 16 vCPUs (Intel Xeon).", "Our DFT code, DD-RSH-CAM single point (14 atoms, 30 k-points): 35 s on 16 vCPUs (AMD EPYC).", "Our DFT code, DD-RSH-CAM's screened stand-in single point with band energies (14 atoms, 30 k-points, bands at 2 k-points): 51 s on 16 vCPUs (AMD EPYC).", "Our DFT code, r²SCAN single point (14 atoms, 60 k-points): 6 s on 4 vCPUs (AMD EPYC).", "Our DFT code, HSE06 single point with band energies (14 atoms, 30 k-points, bands at 2 k-points): 39 s on 16 vCPUs (AMD EPYC).", "Our DFT code, r²SCAN single point with band energies (14 atoms, 135 k-points, bands at 4 k-points): 11 s on 4 vCPUs (AMD EPYC).", "Our DFT code, r²SCAN DFPT Γ-point phonons, permittivity and Born charges with their ground state (14 atoms, 60 k-points, further k-points of its own for the field's response): 1.9 min on 4 vCPUs (Intel Xeon 6975P-C).", "pydefect, finite-size charge corrections, 16 runs: 2 to 5 s each on 4 vCPUs, summing to 52 s.", "Its runs, timed or not, include those on the perfect crystal, and the semilocal search for the defect's structures."]}}